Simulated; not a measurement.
{"formula": "EuSb2O6", "space_group": "P-31m", "property": "band gap", "method": {"name": "HSE06, without phonons or spin–orbit coupling", "program": "our DFT code", "known_error": "In our tests on three rock-salt chalcogenides of divalent europium, HSE06's gap was 1 to 1.5 eV narrower than the measured one, and we have no test on its other compounds."}, "notes": ["Whether the gap is direct is judged in the zone of the magnetic cell, which is 4 times as large as the crystal's primitive cell and folds its bands.", "With divalent europium this gap depends on the code: VASP's is usually about 0.3 eV narrower than our DFT code's.", "HSE06 with spin–orbit coupling isn't set up here for magnets.", "Spin–orbit coupling, which is left out, may change this gap.", "The remaining notes are on the crystal's structure and ground state.", "r²SCAN can make the volume of a compound of divalent Eu 5% too small.", "Going by its formulas, the lowest mixture of competing phases holds more trivalent Eu than the crystal does. r²SCAN binds that ion too weakly, and so puts the crystal too low against that mixture, by up to about 70 meV per atom.", "r²SCAN can choose the wrong magnetic order in a metal."], "caution": "The crystal's structure or ground state is in some doubt; see the notes after the results.", "values": {"band_gap_eV": 0.25, "gap_type": "direct", "least_direct_gap_eV": 0.25, "band_gap_with_spin_orbit_eV": null}, "structure": {"cell": {"a": 5.321, "c": 5.282}, "sites": [["Eu", "1a", 0, 0, 0], ["Sb", "2d", "1/3", "2/3", 0.5], ["O", "6k", 0.3743, 0, 0.2908]], "relaxed_in": "r²SCAN", "starting_structure": "a calculated one from the Open Quantum Materials Database"}, "ground_state": {"method": "r²SCAN", "program": "our DFT code", "energy_above_hull_meV_per_atom": 0, "band_gap_eV": 0.0, "band_gap_with_spin_orbit_eV": 0.0, "magnetic_order": "antiferromagnetic", "kind_of_order_is_decided_in_this_method": false}, "notes_on_the_results": {"notes": ["The remaining notes are on the crystal's structure and ground state.", "The magnetic order is undecided, since the lowest states are too close to rank with confidence.", "r²SCAN puts europium's filled 4f states too high, which often closes a gap. In that functional the crystal's electrons nearly fill whole bands, so the real one may well be a semiconductor.", "Spin–orbit coupling takes the ground state's density of states at the Fermi level from 0.36 to 0.89 per eV per atom. So large a change may come from a sharp peak, and is then unreliable."]}, "run_times": {"this_property": ["Our DFT code, HSE06 single point with band energies, 3 runs (36 atoms, 45 k-points, spin-polarised): from 1.9 min (bands at 9 k-points) to 3.7 min (bands at 5 k-points) on 32 vCPUs, summing to 9.3 min.", "Our DFT code, PBEsol+U single point, 2 runs (36 atoms, 9 k-points, spin-polarised): 17 to 28 s each on 4 vCPUs.", "Our DFT code, PBEsol+U search for the lowest filling of the orbitals (36 atoms, 9 k-points, spin-polarised, light settings): 5.7 min on 4 vCPUs (AMD EPYC).", "Together these used 5.4 vCPU-hours."]}}